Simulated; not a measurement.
{"formula": "Sr10Co2Fe3Mo5O30", "space_group": "P-1", "property": "relaxed structure and formation energy", "method": {"name": "r²SCAN+U (U = 2.3 eV on Co, 2.5 eV on Fe and 2.7 eV on Mo)", "program": "dft", "known_error": "On oxides and halides with a U in our tests, it missed measured formation enthalpies by 0.03 eV per atom and volumes by 1% on average. Its competing phases and elements may have used any of our builds. Put on one zero, their energies agreed within 0.13 meV per atom in nine of ten, but about one magnetic run in fifty ended in another state."}, "notes": ["A learned potential took the relaxation's first steps, and DFT finished it. No distortion of lower symmetry was looked for, except any that an order of spins or orbitals brings, so the crystal may be unstable against one.", "The hull is built from a list of measured and predicted phases of these elements, in the same method. Most of those were relaxed by a learned potential and then loosely by DFT, which in a few left the potential's cell as it was.", "The energies of the metals with a U, and of O₂, F₂ and Cl₂, each have a shift that is fitted to measured formation enthalpies.", "A label such as Sr1 counts that element's sites, in the structure's order.", "In our tests on oxides, the gap in r²SCAN with a U missed measured ones by 0.5 eV on average, and was about as often too wide as too narrow.", "r²SCAN+U can choose the wrong magnetic order, or give one to a crystal that really has none."], "caution": "Some of these results are doubtful; see the notes after them.", "structure": {"cell": {"a": 7.858, "b": 9.673, "c": 9.789, "alpha": 81.48, "beta": 66.18, "gamma": 66.14}, "sites": [["Sr", "2i", 0.0511, 0.1024, 0.298], ["Sr", "2i", 0.148, 0.3008, 0.9013], ["Sr", "2i", 0.2485, 0.5006, 0.4993], ["Sr", "2i", 0.3482, 0.7, 0.0985], ["Sr", "2i", 0.4525, 0.8983, 0.7022], ["Co", "2i", 0.1994, 0.4004, 0.1998], ["Fe", "1a", 0, 0, 0], ["Fe", "2i", 0.3996, 0.8009, 0.4004], ["Mo", "1d", 0.5, 0, 0], ["Mo", "2i", 0.1005, 0.1997, 0.6002], ["Mo", "2i", 0.302, 0.5985, 0.7995], ["O", "2i", 0.048, 0.1121, 0.7933], ["O", "2i", 0.0822, 0.6058, 0.3093], ["O", "2i", 0.0843, 0.5681, 0.7858], ["O", "2i", 0.1169, 0.7971, 0.8927], ["O", "2i", 0.1165, 0.8339, 0.4167], ["O", "2i", 0.1506, 0.291, 0.4057], ["O", "2i", 0.2456, 0.5127, 0.996], ["O", "2i", 0.2854, 0.9664, 0.9849], ["O", "2i", 0.2845, 0.008, 0.5107], ["O", "2i", 0.3158, 0.1954, 0.0906], ["O", "2i", 0.3183, 0.2355, 0.6142], ["O", "2i", 0.3495, 0.6904, 0.6076], ["O", "2i", 0.4474, 0.9112, 0.1948], ["O", "2i", 0.4835, 0.3669, 0.1852], ["O", "2i", 0.4848, 0.4062, 0.711]], "relaxed_in": "r²SCAN+U (U = 2.3 eV on Co, 2.5 eV on Fe and 2.7 eV on Mo)", "before_relaxation": {"source": "a calculated one from the Materials Project", "space_group": "P-1", "cell": {"a": 7.863, "b": 9.626, "c": 9.692, "alpha": 81.01, "beta": 66.08, "gamma": 65.92}, "sites": [["Sr", "2i", 0.0493, 0.1014, 0.2997], ["Sr", "2i", 0.1483, 0.3019, 0.9015], ["Sr", "2i", 0.2502, 0.4994, 0.4991], ["Sr", "2i", 0.3506, 0.6994, 0.099], ["Sr", "2i", 0.4509, 0.8993, 0.7], ["Co", "2i", 0.2003, 0.3987, 0.2004], ["Fe", "1a", 0, 0, 0], ["Fe", "2i", 0.3997, 0.8013, 0.3998], ["Mo", "1d", 0.5, 0, 0], ["Mo", "2i", 0.0986, 0.2017, 0.6004], ["Mo", "2i", 0.3005, 0.5989, 0.8006], ["O", "2i", 0.0512, 0.1027, 0.7947], ["O", "2i", 0.077, 0.6047, 0.3025], ["O", "2i", 0.0779, 0.5768, 0.7864], ["O", "2i", 0.1214, 0.7967, 0.8982], ["O", "2i", 0.1261, 0.8251, 0.412], ["O", "2i", 0.1495, 0.2955, 0.4072], ["O", "2i", 0.2516, 0.503, 0.9934], ["O", "2i", 0.2728, 0.9757, 0.9876], ["O", "2i", 0.2773, 0.0042, 0.5028], ["O", "2i", 0.3252, 0.1939, 0.0971], ["O", "2i", 0.3257, 0.2246, 0.6137], ["O", "2i", 0.3492, 0.6983, 0.6035], ["O", "2i", 0.4506, 0.9016, 0.1964], ["O", "2i", 0.4779, 0.3744, 0.1893], ["O", "2i", 0.4789, 0.4039, 0.7015]]}}, "values": {"formation_energy_eV_per_atom": -2.528, "energy_above_hull_meV_per_atom": 9, "band_gap_eV": 0.9, "density_g_per_cm3": 5.66, "volume_Å3_per_atom": 12.45, "magnetic_order": "antiferromagnetic", "kind_of_order_is_decided_in_this_method": true, "net_moment_μB_per_formula_unit": 0.0, "dimensions_of_bonding": 3, "is_polar": false, "nearest_neighbours_Å": {"Mo–O": 1.89, "Fe–O": 2.04, "Co–O": 2.07, "Sr–O": 2.55}, "neighbours": {"Sr1, Sr2, Sr3, Sr4 and Sr5": "12 O at 2.55 to 3.12 Å [distorted SrO₁₂ cuboctahedron]", "Co": "6 O (4 at 2.07, 1 at 2.09 and 1 at 2.10 Å) [CoO₆ octahedron]", "Fe1 and Fe2": "6 O at 2.04 to 2.12 Å [FeO₆ octahedron]", "Mo1, Mo2 and Mo3": "6 O at 1.89 to 1.96 Å [MoO₆ octahedron]", "O1, O12 and O13": "1 Mo at 1.91 to 1.93 Å, 1 Fe at 2.10 to 2.12 Å (Mo–O–Fe 176 to 177°) and 4 Sr at 2.72 to 2.85 Å", "O2, O3, O10 and O14": "1 Mo at 1.91 to 1.92 Å, 1 Co at 2.07 Å (Mo–O–Co 161 to 163°) and 4 Sr (2 at 2.55 to 2.64 and 2 at 3.00 to 3.08 Å)", "O4, O5, O8, O9, O11 and O15": "1 Mo at 1.89 to 1.96 Å, 1 Fe at 2.04 to 2.10 Å (Mo–O–Fe 160 to 162°) and 4 Sr (2 at 2.56 to 2.63 and 2 at 2.99 to 3.12 Å)", "O6 and O7": "1 Mo at 1.93 Å, 1 Co at 2.09 to 2.10 Å (Mo–O–Co 175 to 177°) and 4 Sr at 2.70 to 2.85 Å"}, "shortest_distances_of_other_pairs_Å": {"Sr–Co": 3.4, "Sr–Mo": 3.41, "Sr–Fe": 3.42, "Sr–Sr": 3.9, "Fe–Mo": 3.92, "Co–Mo": 3.92}, "lowest_mixture_of_other_formulas": [{"formula": "SrMoO4", "space_group": "I4_1/a", "share_of_atoms": 0.54, "formation_energy_eV_per_atom": -2.678, "structure_is_from": "the Materials Project"}, {"formula": "Sr3Fe2O6", "space_group": "I4/mmm", "share_of_atoms": 0.33, "formation_energy_eV_per_atom": -2.55, "structure_is_from": "the Materials Project"}, {"formula": "Sr2CoMoO6", "space_group": "I4/m", "share_of_atoms": 0.1, "formation_energy_eV_per_atom": -2.5, "structure_is_from": "the Materials Project"}, {"formula": "Co", "share_of_atoms": 0.03}], "energy_above_that_mixture_meV_per_atom": 9}, "notes_on_the_results": {"notes": ["One compound that might be among its lowest competing phases, Sr₂₀CoFe₉Mo₁₀O₆₀ (from the Materials Project, space group P-1, with 200 atoms in its primitive cell), went uncalculated, so the energy above the hull may be too low.", "Through their 12 O, Sr1 and Sr5 each share faces with 6 Sr, 1 Co, 3 Fe and 4 Mo, and corners with 12 Sr. Through their 12 O, Sr2 to Sr4 each share faces with 6 Sr, 2 Co, 2 Fe and 4 Mo, and corners with 12 Sr. Through its 6 O, Co shares faces with 8 Sr, and corners with 6 Mo. Through its 6 O, each Fe shares faces with 8 Sr, and corners with 6 Mo. Through their 6 O, Mo1 and Mo2 each share faces with 8 Sr, and corners with 2 Co and 4 Fe. Through its 6 O, Mo3 shares faces with 8 Sr, and corners with 3 Co and 3 Fe.", "The formation energy is relative to fcc Sr (ferromagnetic in r²SCAN, unlike the real metal; the moments lower that metal by about 8 meV per Sr atom), Co's fitted energy, Fe's fitted energy, Mo's fitted energy and O₂'s fitted energy.", "No other structure of this formula was found to lie lower.", "The lowest calculated mixture of competing phases rests on the fitted energy of Co, with which that metal's compounds are usually off by 0.1 eV for each of its atoms, and seldom by over 0.3. Alloys and other metal-rich compounds of Co are left out in r²SCAN+U, and one of them might lower the mixture.", "Occupations of the d shells' natural orbitals, out of 1 for each spin, with U = 2.3 eV on Co and 2.5 eV on Fe and 2.7 eV on Mo: Co, majority 1.00, 0.99 × 4 and minority 0.98, 0.97, 0.13, 0.12, 0.05; Fe1, majority 1.00 × 2, 0.99 × 2, 0.98 and minority 0.83, 0.15, 0.11, 0.06, 0.05; Fe2, majority 1.00 × 2, 0.99 × 2, 0.98 and minority 0.86, 0.14, 0.10, 0.05 × 2; Mo1, 0.41 × 2, 0.40, 0.39, 0.38 in both spins. Other sites are left out.", "The electrons with a U may settle in several states, and this is the lowest that a search found in this cell.", "Whether the band gap is direct is left open, since the calculated cell, of 100 atoms, is nearly 10 copies of a smaller one, whose bands it folds together."]}, "run_times": {"relaxation_and_ground_state": ["The learned potential PET-OMat, first guess at the structure, which DFT may not use (50 atoms): 14 s on 4 vCPUs (AMD EPYC).", "r²SCAN+U single point, 55 runs: from 23 s (50 atoms, 36 k-points, light settings) to 10 min (100 atoms, 48 k-points, spin-polarised) on 16 vCPUs, summing to 2.5 h.", "r²SCAN+U search for the lowest filling of the orbitals, 2 runs (spin-polarised, light settings): 2.9 min (100 atoms, 4 k-points) and 16 min (50 atoms, 8 k-points) on 16 vCPUs (Intel Xeon).", "r²SCAN+U relaxation, 3 runs (spin-polarised): from 4.1 min (50 atoms, 36 k-points, 11 steps) to 11 min (100 atoms, 18 k-points, 8 steps) on 16 vCPUs (Intel Xeon), summing to 23 min.", "r²SCAN+U single point with band energies, 3 runs (100 atoms, 48 k-points, spin-polarised): from 8.7 min (bands at 39 k-points) to 21 min (bands at 107 k-points) on 16 vCPUs (Intel Xeon), summing to 39 min.", "Together these used 62 vCPU-hours."]}}